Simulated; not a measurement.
{"formula": "SrCdGeSe4", "space_group": "Ama2", "property": "relaxed structure and formation energy", "method": {"name": "r²SCAN+rVV10", "program": "dft"}, "notes": ["A learned potential took the relaxation's first steps, and DFT finished it. No distortion of lower symmetry was looked for, except any that an order of spins or orbitals brings, so the crystal may be unstable against one.", "The hull is built from a list of measured and predicted phases of these elements, in the same method. Most of those were relaxed by a learned potential and then loosely by DFT, which in a few left the potential's cell as it was.", "A label such as Se1 counts that element's sites, in the structure's order.", "Our list of phases has no other structure of this formula, so none was compared.", "The gap in r²SCAN+rVV10 is typically 20 to 30% too narrow, by our tests."], "structure": {"cell": {"a": 10.827, "b": 10.683, "c": 6.689}, "sites": [["Sr", "4a", 0, 0, 0], ["Cd", "4b", 0.25, 0.1656, 0.4368], ["Ge", "4b", 0.25, 0.2806, 0.9873], ["Se", "4b", 0.25, 0.0896, 0.8028], ["Se", "4b", 0.25, 0.4365, 0.7436], ["Se", "8c", 0.0754, 0.2698, 0.201]], "relaxed_in": "r²SCAN+rVV10", "before_relaxation": {"source": "a guess, made by putting other elements into another crystal's structure, and relaxing or resizing it with learned potentials", "space_group": "Ama2", "cell": {"a": 10.972, "b": 10.786, "c": 6.687}, "sites": [["Sr", "4a", 0, 0, 0], ["Cd", "4b", 0.25, 0.1621, 0.4391], ["Ge", "4b", 0.25, 0.2807, 0.9919], ["Se", "4b", 0.25, 0.0908, 0.808], ["Se", "4b", 0.25, 0.4348, 0.747], ["Se", "8c", 0.0779, 0.2677, 0.2068]]}}, "values": {"formation_energy_eV_per_atom": -1.054, "energy_above_hull_meV_per_atom": 0, "cohesive_energy_eV_per_atom": 3.65, "band_gap_eV": 1.79, "gap_is_direct": true, "least_direct_gap_eV": 1.79, "density_g_per_cm3": 5.05, "volume_Å3_per_atom": 27.63, "magnetic_order": "none", "dimensions_of_bonding": 3, "is_polar": true, "nearest_neighbours_Å": {"Ge–Se": 2.33, "Cd–Se": 2.58, "Sr–Se": 3.16}, "neighbours": {"Sr": "8 Se at 3.16 to 3.28 Å", "Cd": "4 Se (1 at 2.58, 2 at 2.70 and 1 at 2.77 Å) [CdSe₄, with angles of 89, 95, 99 and 133°]", "Ge": "4 Se (1 at 2.33, 2 at 2.37 and 1 at 2.38 Å) [GeSe₄ tetrahedron, angles 104 to 117°]", "Se1": "1 Ge at 2.38 Å, 1 Cd at 2.58 Å (Ge–Se–Cd 103°) and 2 Sr at 3.16 Å", "Se2": "1 Ge at 2.33 Å, 1 Cd at 2.77 Å (Ge–Se–Cd 108°) and 2 Sr at 3.23 Å", "Se3": "1 Ge at 2.37 Å, 1 Cd at 2.70 Å (Ge–Se–Cd 79°) and 2 Sr at 3.27 and 3.28 Å"}, "shortest_distances_of_other_pairs_Å": {"Cd–Ge": 3.25}, "lowest_mixture_of_other_formulas": [{"formula": "Cd2GeSe4", "space_group": "I-4", "share_of_atoms": 0.5, "formation_energy_eV_per_atom": -0.551, "structure_is_by_analogy": true}, {"formula": "Sr2GeSe4", "space_group": "Ama2", "share_of_atoms": 0.5, "formation_energy_eV_per_atom": -1.513, "structure_is_from": "the Materials Project"}], "energy_above_that_mixture_meV_per_atom": -22}, "measured": ["Measured: band gap 1.9 eV (orthorhombic)."], "notes_on_the_results": {"notes": ["Through its 8 Se, Sr shares edges with 2 Sr, 2 Cd and 2 Ge, and corners with 4 Sr, 4 Cd and 4 Ge. Through its 4 Se, Cd shares edges with 2 Sr and 1 Ge, and corners with 4 Sr and 2 Ge. Through its 4 Se, Ge shares edges with 2 Sr and 1 Cd, and corners with 4 Sr and 2 Cd.", "The formation energy is relative to fcc Sr (ferromagnetic in r²SCAN+rVV10, unlike the real metal; the moments lower that metal by about 8 meV per Sr atom), hcp Cd, diamond Ge and trigonal Se.", "The relaxed crystal is itself among the listed phases, one built by analogy with a form of SrHgGeSe₄.", "No moments survive from a start with parallel spins.", "The band gap is direct, at the zone-boundary point k = (0, 1, 0). Here k is in the reciprocal axes of the conventional cell."], "on_the_method": {"known_error": "On compounds with a large volume per atom in our tests, it missed measured formation enthalpies by 0.06 eV per atom and volumes by 1.7% on average. Its competing phases and elements may have used any of our builds. Put on one zero, their energies agreed within 0.13 meV per atom in nine of ten, but about one magnetic run in fifty ended in another state."}}, "run_times": {"relaxation_and_ground_state": ["The learned potential PET-MAD, first guess at the structure, which DFT may not use (14 atoms): 15 s on 4 vCPUs (AMD EPYC).", "r²SCAN+rVV10 single point, 2 runs (14 atoms): 41 s (32 k-points, spin-polarised) and 48 s (108 k-points) on 4 vCPUs (Intel Xeon).", "r²SCAN+rVV10 relaxation (14 atoms, 32 k-points, 6 steps): 23 s on 16 vCPUs (Intel Xeon).", "r²SCAN+rVV10 single point with band energies (14 atoms, 32 k-points, bands at 54 k-points): 21 s on 16 vCPUs (Intel Xeon).", "r²SCAN+rVV10 single point with band energies (14 atoms, 32 k-points, bands at 4 k-points): 24 s on 4 vCPUs (Intel Xeon).", "Together these used 20 vCPU-minutes."]}}